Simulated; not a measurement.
{"series": "Responses to fields and strains: AlN with 8 La on cation sites, in a cell of 48 formula units, stress-free", "what_changes": "the dopants' arrangement", "about": "These values are gathered from the members' own records, and the series may have further members that aren't given here. A pair of members is compared in the methods that have both. The methods disagree on it if two put it in opposite orders, each by more than any stated margin, and it's otherwise too close to tell if one is within that margin. Signs are counted likewise. A percentage is null where the mean size is within the margin. Agreement between methods doesn't show that they're right.", "quantities": [{"quantity": "the wurtzite phase's static permittivity along c", "methods_and_checks": ["DFT, for one domain at 0 K, from structures that the learned potential PET-MAD proposed. Each functional has its own relaxations. Against measurements, the static permittivity of stress-free cells in r²SCAN+rVV10 had errors of −35 to +15% (9 values) in AlN and its alloys."], "members": [{"member": "in quasi-random arrangement 1", "r²SCAN+rVV10": 13.11, "r²SCAN": 13.2, "PBEsol": 14.01, "LDA": 13.69, "HSE06": 12.9}, {"member": "in quasi-random arrangement 2", "r²SCAN+rVV10": 12.7, "r²SCAN": 12.76, "PBEsol": 13.59, "LDA": 13.33, "HSE06": 12.42}, {"member": "in quasi-random arrangement 3", "r²SCAN+rVV10": 13.01, "r²SCAN": 13.09, "PBEsol": 13.93, "LDA": 13.63, "HSE06": 12.79}, {"member": "in quasi-random arrangement 4", "r²SCAN+rVV10": 13.63, "r²SCAN": 13.69, "PBEsol": 14.58, "LDA": 14.39, "HSE06": 13.34}, {"member": "filling adjacent basal planes in turn", "r²SCAN+rVV10": 12.56, "r²SCAN": 12.69, "PBEsol": 13.36, "LDA": 13.09, "HSE06": 12.32}, {"member": "confined to every second basal plane", "r²SCAN+rVV10": 11.61, "r²SCAN": 11.65, "PBEsol": 12.46, "LDA": 12.21, "HSE06": 11.36}, {"member": "filling whole columns along c", "r²SCAN+rVV10": 11.98, "r²SCAN": 12.08, "PBEsol": 12.84, "LDA": 12.54, "HSE06": 11.77}], "agreement": {"margin": 0.05, "all methods": {"on_each_member's_sign": {"agree": 7, "disagree": 0}, "on_each_pair's_order": {"agree": 21, "disagree": 0}}, "r²SCAN against r²SCAN+rVV10": {"on_each_member's_sign": {"agree": 7, "disagree": 0}, "on_each_pair's_order": {"agree": 21, "disagree": 0}, "mean_difference": 0.08, "mean_absolute_difference_as_percent_of_the_mean_size": 0.6, "mean_absolute_difference_in_changes_between_members_as_percent_of_their_mean_size": 4.3}, "PBEsol against r²SCAN+rVV10": {"on_each_member's_sign": {"agree": 7, "disagree": 0}, "on_each_pair's_order": {"agree": 21, "disagree": 0}, "mean_difference": 0.881, "mean_absolute_difference_as_percent_of_the_mean_size": 7.0, "mean_absolute_difference_in_changes_between_members_as_percent_of_their_mean_size": 7.2}, "LDA against r²SCAN+rVV10": {"on_each_member's_sign": {"agree": 7, "disagree": 0}, "on_each_pair's_order": {"agree": 21, "disagree": 0}, "mean_difference": 0.611, "mean_absolute_difference_as_percent_of_the_mean_size": 4.8, "mean_absolute_difference_in_changes_between_members_as_percent_of_their_mean_size": 9.9}, "HSE06 against r²SCAN+rVV10": {"on_each_member's_sign": {"agree": 7, "disagree": 0}, "on_each_pair's_order": {"agree": 21, "disagree": 0}, "mean_difference": -0.243, "mean_absolute_difference_as_percent_of_the_mean_size": 1.9, "mean_absolute_difference_in_changes_between_members_as_percent_of_their_mean_size": 4.7}}}, {"quantity": "the wurtzite phase's e33, in C/m²", "methods_and_checks": ["DFT, for one domain at 0 K, from structures that the learned potential PET-MAD proposed. Each functional has its own relaxations. Against measurements, the constants e of stress-free cells in r²SCAN+rVV10 had errors of −13 to +24% (14 values) in AlN and its alloys."], "members": [{"member": "in quasi-random arrangement 1", "r²SCAN+rVV10": 1.17, "r²SCAN": 1.11, "PBEsol": 1.32, "LDA": 1.38, "HSE06": 1.19}, {"member": "in quasi-random arrangement 2", "r²SCAN+rVV10": 1.24, "r²SCAN": 1.2, "PBEsol": 1.37, "LDA": 1.42, "HSE06": 1.26}, {"member": "in quasi-random arrangement 3", "r²SCAN+rVV10": 1.38, "r²SCAN": 1.34, "PBEsol": 1.49, "LDA": 1.54, "HSE06": 1.39}, {"member": "in quasi-random arrangement 4", "r²SCAN+rVV10": 1.52, "r²SCAN": 1.42, "PBEsol": 1.68, "LDA": 1.82, "HSE06": 1.46}, {"member": "filling adjacent basal planes in turn", "r²SCAN+rVV10": 1.33, "r²SCAN": 1.22, "PBEsol": 1.51, "LDA": 1.62, "HSE06": 1.22}, {"member": "confined to every second basal plane", "r²SCAN+rVV10": 1.11, "r²SCAN": 1.06, "PBEsol": 1.25, "LDA": 1.29, "HSE06": 1.13}, {"member": "filling whole columns along c", "r²SCAN+rVV10": 0.9, "r²SCAN": 0.86, "PBEsol": 1.02, "LDA": 1.05, "HSE06": 0.93}], "agreement": {"margin": 0.015, "all methods": {"on_each_member's_sign": {"agree": 7, "disagree": 0}, "on_each_pair's_order": {"agree": 19, "disagree": 2}}, "r²SCAN against r²SCAN+rVV10": {"on_each_member's_sign": {"agree": 7, "disagree": 0}, "on_each_pair's_order": {"agree": 21, "disagree": 0}, "mean_difference": -0.0629, "mean_absolute_difference_as_percent_of_the_mean_size": 5.1, "mean_absolute_difference_in_changes_between_members_as_percent_of_their_mean_size": 13.7}, "PBEsol against r²SCAN+rVV10": {"on_each_member's_sign": {"agree": 7, "disagree": 0}, "on_each_pair's_order": {"agree": 20, "disagree": 1}, "mean_difference": 0.141, "mean_absolute_difference_as_percent_of_the_mean_size": 11.4, "mean_absolute_difference_in_changes_between_members_as_percent_of_their_mean_size": 12.1}, "LDA against r²SCAN+rVV10": {"on_each_member's_sign": {"agree": 7, "disagree": 0}, "on_each_pair's_order": {"agree": 20, "disagree": 1}, "mean_difference": 0.21, "mean_absolute_difference_as_percent_of_the_mean_size": 17.0, "mean_absolute_difference_in_changes_between_members_as_percent_of_their_mean_size": 28.9}, "HSE06 against r²SCAN+rVV10": {"on_each_member's_sign": {"agree": 7, "disagree": 0}, "on_each_pair's_order": {"agree": 20, "disagree": 1}, "mean_difference": -0.01, "mean_absolute_difference_as_percent_of_the_mean_size": 3.1, "mean_absolute_difference_in_changes_between_members_as_percent_of_their_mean_size": 23.0}}}, {"quantity": "the wurtzite phase's d33 with its plane clamped, in pm/V", "methods_and_checks": ["DFT, for one domain at 0 K, from structures that the learned potential PET-MAD proposed. Each functional has its own relaxations. Against measurements, the constants d of stress-free cells in r²SCAN+rVV10 had errors of −22 to +28% (9 values) in AlN and its alloys."], "members": [{"member": "in quasi-random arrangement 1", "r²SCAN+rVV10": 3.78, "r²SCAN": 3.62, "PBEsol": 4.65, "LDA": 4.6, "HSE06": 3.88}, {"member": "in quasi-random arrangement 2", "r²SCAN+rVV10": 3.98, "r²SCAN": 3.86, "PBEsol": 4.76, "LDA": 4.69, "HSE06": 4.07}, {"member": "in quasi-random arrangement 3", "r²SCAN+rVV10": 4.59, "r²SCAN": 4.5, "PBEsol": 5.33, "LDA": 5.23, "HSE06": 4.68}, {"member": "in quasi-random arrangement 4", "r²SCAN+rVV10": 5.45, "r²SCAN": 5.13, "PBEsol": 6.54, "LDA": 6.77, "HSE06": 5.24}, {"member": "filling adjacent basal planes in turn", "note": "Its own record lists a doubt. The wurtzite phase's softest strain has a modulus of 7 GPa in r²SCAN+rVV10, 12 GPa in r²SCAN, 12 GPa in PBEsol, 10 GPa in LDA and 13 GPa in HSE06, so the constants d that involve it are uncertain.", "r²SCAN+rVV10": 4.73, "r²SCAN": 4.39, "PBEsol": 5.69, "LDA": 5.83, "HSE06": 4.36}, {"member": "confined to every second basal plane", "r²SCAN+rVV10": 3.48, "r²SCAN": 3.34, "PBEsol": 4.24, "LDA": 4.19, "HSE06": 3.57}, {"member": "filling whole columns along c", "r²SCAN+rVV10": 2.46, "r²SCAN": 2.38, "PBEsol": 3.0, "LDA": 2.93, "HSE06": 2.55}], "agreement": {"margin": 0.05, "all methods": {"on_each_member's_sign": {"agree": 7, "disagree": 0}, "on_each_pair's_order": {"agree": 20, "disagree": 1}}, "r²SCAN against r²SCAN+rVV10": {"on_each_member's_sign": {"agree": 7, "disagree": 0}, "on_each_pair's_order": {"agree": 20, "disagree": 1}, "mean_difference": -0.179, "mean_absolute_difference_as_percent_of_the_mean_size": 4.4, "mean_absolute_difference_in_changes_between_members_as_percent_of_their_mean_size": 10.4}, "PBEsol against r²SCAN+rVV10": {"on_each_member's_sign": {"agree": 7, "disagree": 0}, "on_each_pair's_order": {"agree": 21, "disagree": 0}, "mean_difference": 0.82, "mean_absolute_difference_as_percent_of_the_mean_size": 20.2, "mean_absolute_difference_in_changes_between_members_as_percent_of_their_mean_size": 17.9}, "LDA against r²SCAN+rVV10": {"on_each_member's_sign": {"agree": 7, "disagree": 0}, "on_each_pair's_order": {"agree": 21, "disagree": 0}, "mean_difference": 0.824, "mean_absolute_difference_as_percent_of_the_mean_size": 20.3, "mean_absolute_difference_in_changes_between_members_as_percent_of_their_mean_size": 29.2}, "HSE06 against r²SCAN+rVV10": {"on_each_member's_sign": {"agree": 7, "disagree": 0}, "on_each_pair's_order": {"agree": 20, "disagree": 1}, "mean_difference": -0.0171, "mean_absolute_difference_as_percent_of_the_mean_size": 3.7, "mean_absolute_difference_in_changes_between_members_as_percent_of_their_mean_size": 16.4}}}, {"quantity": "the wurtzite phase's thickness coupling kt², in %", "methods_and_checks": ["DFT, for one domain at 0 K, from structures that the learned potential PET-MAD proposed. Each functional has its own relaxations. Against measurements, the coupling of stress-free cells in r²SCAN+rVV10 had errors of −4 to +94% (7 values) in AlN and its alloys."], "members": [{"member": "in quasi-random arrangement 1", "r²SCAN+rVV10": 3.7, "r²SCAN": 3.3, "PBEsol": 4.7, "LDA": 5.0, "HSE06": 3.9}, {"member": "in quasi-random arrangement 2", "r²SCAN+rVV10": 4.2, "r²SCAN": 3.9, "PBEsol": 5.1, "LDA": 5.3, "HSE06": 4.5}, {"member": "in quasi-random arrangement 3", "r²SCAN+rVV10": 5.2, "r²SCAN": 4.9, "PBEsol": 6.0, "LDA": 6.2, "HSE06": 5.4}, {"member": "in quasi-random arrangement 4", "r²SCAN+rVV10": 6.4, "r²SCAN": 5.7, "PBEsol": 7.9, "LDA": 8.8, "HSE06": 6.1}, {"member": "filling adjacent basal planes in turn", "r²SCAN+rVV10": 5.4, "r²SCAN": 4.5, "PBEsol": 6.8, "LDA": 7.5, "HSE06": 4.7}, {"member": "confined to every second basal plane", "r²SCAN+rVV10": 3.6, "r²SCAN": 3.3, "PBEsol": 4.6, "LDA": 4.8, "HSE06": 3.9}, {"member": "filling whole columns along c", "r²SCAN+rVV10": 2.0, "r²SCAN": 1.9, "PBEsol": 2.6, "LDA": 2.7, "HSE06": 2.2}], "agreement": {"margin": 0.15, "all methods": {"on_each_member's_sign": {"agree": 7, "disagree": 0}, "on_each_pair's_order": {"agree": 19, "disagree": 1, "too_close_to_tell": 1}}, "r²SCAN against r²SCAN+rVV10": {"on_each_member's_sign": {"agree": 7, "disagree": 0}, "on_each_pair's_order": {"agree": 19, "disagree": 1, "too_close_to_tell": 1}, "mean_difference": -0.429, "mean_absolute_difference_as_percent_of_the_mean_size": 9.8, "mean_absolute_difference_in_changes_between_members_as_percent_of_their_mean_size": 18.0}, "PBEsol against r²SCAN+rVV10": {"on_each_member's_sign": {"agree": 7, "disagree": 0}, "on_each_pair's_order": {"agree": 20, "disagree": 0, "too_close_to_tell": 1}, "mean_difference": 1.03, "mean_absolute_difference_as_percent_of_the_mean_size": 23.6, "mean_absolute_difference_in_changes_between_members_as_percent_of_their_mean_size": 21.9}, "LDA against r²SCAN+rVV10": {"on_each_member's_sign": {"agree": 7, "disagree": 0}, "on_each_pair's_order": {"agree": 20, "disagree": 0, "too_close_to_tell": 1}, "mean_difference": 1.4, "mean_absolute_difference_as_percent_of_the_mean_size": 32.1, "mean_absolute_difference_in_changes_between_members_as_percent_of_their_mean_size": 41.0}, "HSE06 against r²SCAN+rVV10": {"on_each_member's_sign": {"agree": 7, "disagree": 0}, "on_each_pair's_order": {"agree": 19, "disagree": 1, "too_close_to_tell": 1}, "mean_difference": 0.0286, "mean_absolute_difference_as_percent_of_the_mean_size": 7.2, "mean_absolute_difference_in_changes_between_members_as_percent_of_their_mean_size": 23.0}}}, {"quantity": "the wurtzite phase's C33, in GPa", "methods_and_checks": ["DFT, for one domain at 0 K, from structures that the learned potential PET-MAD proposed. Each functional has its own relaxations. Against measurements, the stiffness of stress-free cells in r²SCAN+rVV10 had errors of −16 to +14% (19 values) in AlN and its alloys."], "members": [{"member": "in quasi-random arrangement 1", "r²SCAN+rVV10": 310.0, "r²SCAN": 307.0, "PBEsol": 284.0, "LDA": 299.0, "HSE06": 306.0}, {"member": "in quasi-random arrangement 2", "r²SCAN+rVV10": 312.0, "r²SCAN": 310.0, "PBEsol": 288.0, "LDA": 302.0, "HSE06": 309.0}, {"member": "in quasi-random arrangement 3", "r²SCAN+rVV10": 300.0, "r²SCAN": 297.0, "PBEsol": 279.0, "LDA": 294.0, "HSE06": 297.0}, {"member": "in quasi-random arrangement 4", "r²SCAN+rVV10": 279.0, "r²SCAN": 278.0, "PBEsol": 258.0, "LDA": 268.0, "HSE06": 278.0}, {"member": "filling adjacent basal planes in turn", "r²SCAN+rVV10": 282.0, "r²SCAN": 278.0, "PBEsol": 266.0, "LDA": 277.0, "HSE06": 279.0}, {"member": "confined to every second basal plane", "r²SCAN+rVV10": 319.0, "r²SCAN": 317.0, "PBEsol": 294.0, "LDA": 309.0, "HSE06": 316.0}, {"member": "filling whole columns along c", "r²SCAN+rVV10": 365.0, "r²SCAN": 361.0, "PBEsol": 340.0, "LDA": 359.0, "HSE06": 363.0}], "agreement": {"margin": 1.5, "all methods": {"on_each_member's_sign": {"agree": 7, "disagree": 0}, "on_each_pair's_order": {"agree": 20, "disagree": 0, "too_close_to_tell": 1}}, "r²SCAN against r²SCAN+rVV10": {"on_each_member's_sign": {"agree": 7, "disagree": 0}, "on_each_pair's_order": {"agree": 20, "disagree": 0, "too_close_to_tell": 1}, "mean_difference": -2.71, "mean_absolute_difference_as_percent_of_the_mean_size": 0.9, "mean_absolute_difference_in_changes_between_members_as_percent_of_their_mean_size": 4.1}, "PBEsol against r²SCAN+rVV10": {"on_each_member's_sign": {"agree": 7, "disagree": 0}, "on_each_pair's_order": {"agree": 21, "disagree": 0}, "mean_difference": -22.6, "mean_absolute_difference_as_percent_of_the_mean_size": 7.3, "mean_absolute_difference_in_changes_between_members_as_percent_of_their_mean_size": 12.2}, "LDA against r²SCAN+rVV10": {"on_each_member's_sign": {"agree": 7, "disagree": 0}, "on_each_pair's_order": {"agree": 21, "disagree": 0}, "mean_difference": -8.43, "mean_absolute_difference_as_percent_of_the_mean_size": 2.7, "mean_absolute_difference_in_changes_between_members_as_percent_of_their_mean_size": 9.3}, "HSE06 against r²SCAN+rVV10": {"on_each_member's_sign": {"agree": 7, "disagree": 0}, "on_each_pair's_order": {"agree": 20, "disagree": 0, "too_close_to_tell": 1}, "mean_difference": -2.71, "mean_absolute_difference_as_percent_of_the_mean_size": 0.9, "mean_absolute_difference_in_changes_between_members_as_percent_of_their_mean_size": 3.2}}}]}